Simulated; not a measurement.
{"formula": "Ba2ZnO3", "space_group": "C2/c", "property": "core-level shift in X-ray photoemission", "of": {"line": "Zn 2p", "reference": "zinc, in space group 194"}, "method": {"name": "r²SCAN without spin–orbit coupling, with a core electron taken out of one atom in a supercell of 72 atoms, and the valence electrons relaxed (ΔSCF). Our own script subtracts the reference crystal's result", "program": "VASP 6.6.1, with our DFT code and pydefect 0.10.1 for a charged supercell's images", "known_error": "In our tests on 16 lines of oxides with a gap, 11 shifts were 0.4 to 1.5 eV above the measured ones, by 1.1 on average, and the others, which were Ti's and those of the narrow-gap Bi₂O₂Se, were up to 0.8 below them."}, "notes": ["The hole leaves the supercell charged. The screening part includes a correction of +0.47 eV for its periodic images, with the electrons' permittivity of 3.9 to 4.1 that our DFT code gives in r²SCAN.", "Counted from the valence band's top, as the known error's measurements of such crystals are too, a shift tells as much of that top as of the atom's charge. Counted from the Fermi level, as most spectra are, the line would lie higher by up to that top's real distance from the conduction band. The top is r²SCAN's, whose error differs between kinds of state, so a small shift between two crystals with unlike tops may be the functional's.", "A positive shift is a higher binding energy than the reference's. The initial-state part is from the level's depth in the ground state, and the screening part is positive where the hole is screened less well than in the reference. Satellites, vibrations and surfaces are left out.", "The level's depth is from the crystal's own cell, and the screening part from two runs of the supercell with the same settings, with the hole and without. There the hole's atom is a species of its own, and the others may have softer PAW files.", "The reference was calculated at its measured structure.", "The remaining notes are on the crystal's structure and ground state.", "The gap in r²SCAN is typically 20 to 30% too narrow, by our tests."], "structure": {"cell": {"a": 5.849, "b": 11.374, "c": 12.585, "beta": 93.29}, "sites": [["Ba", "8f", 0.2336, 0.2051, 0.3474], ["Ba", "8f", 0.2409, 0.1037, 0.925], ["Zn", "8f", 0.2294, 0.4983, 0.8362], ["O", "4e", 0, 0.003, 0.25], ["O", "4e", 0, 0.4063, 0.25], ["O", "8f", 0.1818, 0.3297, 0.8669], ["O", "8f", 0.2271, 0.0985, 0.5352]], "relaxed_in": "r²SCAN", "starting_structure": "a measured one from the Crystallography Open Database"}, "values": {"binding_energy_from_the_valence_band_top_eV": 1019.77, "binding_energy_shift_eV": -2.03, "initial_state_part_eV": -3.78, "screening_part_eV": 1.75, "counted_from": "the valence band's top", "reference_counted_from": "the Fermi level"}, "ground_state": {"method": "r²SCAN", "program": "our DFT code", "energy_above_hull_meV_per_atom": 0, "magnetic_order": "none"}, "run_times": {"this_property": ["Our DFT code, r²SCAN DFPT permittivity and Born charges with their ground state (24 atoms, 24 k-points, 24-point k-mesh for the density and further k-points of its own for the field's response): 27 s on 16 vCPUs (AMD EPYC).", "pydefect, image-charge correction: 2 s on 4 vCPUs (AMD EPYC).", "Its runs, timed or not, include those on its reference."]}}